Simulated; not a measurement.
{"formula": "Sc2Mg3Zr2", "space_group": "Cmmm", "property": "relaxed structure and formation energy", "method": {"name": "r²SCAN", "program": "dft", "known_error": "On alloys and other crystals with few anions or none in our tests, it missed measured formation enthalpies by 0.05 eV per atom and volumes by 1.5% on average. Its competing phases and elements may have used any of our builds. Put on one zero, their energies agreed within 0.13 meV per atom in nine of ten, but about one magnetic run in fifty ended in another state."}, "notes": ["A learned potential took the relaxation's first steps, and DFT finished it. No distortion of lower symmetry was looked for, except any that an order of spins or orbitals brings, so the crystal may be unstable against one.", "The hull is built from a list of measured and predicted phases of these elements, in the same method. Most of those were relaxed by a learned potential and then loosely by DFT, which in a few left the potential's cell as it was.", "In our tests the cohesive energies of 22 transition metals missed by 0.4 eV per atom on average, and a compound carries its elements' errors in proportion.", "The states at the Fermi level are averaged over about 0.1 eV.", "A label such as Mg1 counts that element's sites, in the structure's order.", "The formation energy is relative to hcp Sc (ferromagnetic in r²SCAN, unlike the real metal; the moments lower that metal by about 40 meV per Sc atom), hcp Mg and ω-Zr (lower in r²SCAN than its usual form).", "Our list of phases has no other structure of this formula, so none was compared."], "values": {"formation_energy_eV_per_atom": 0.043, "energy_above_hull_meV_per_atom": 94, "cohesive_energy_eV_per_atom": 3.47, "band_gap_eV": 0.0, "states_at_fermi_level_per_eV_per_atom": 0.72, "unenhanced_sommerfeld_coefficient_mJ_per_K2_per_mol_of_atoms": 1.69, "density_g_per_cm3": 3.48, "volume_Å3_per_atom": 23.52, "magnetic_order": "none", "dimensions_of_bonding": 3, "is_polar": false, "nearest_neighbours_Å": {"Mg–Mg": 3.13, "Sc–Zr": 3.15}, "neighbours": {"Sc": "4 Zr at 3.15 Å, 4 Sc (2 at 3.18 and 2 at 3.20 Å) and 4 Mg at 3.26 Å [cuboctahedron]", "Mg1": "12 Mg (8 at 3.13, 2 at 3.18 and 2 at 3.20 Å) [cuboctahedron]", "Mg2": "8 Mg (4 at 3.13, 2 at 3.18 and 2 at 3.20 Å) and 4 Sc at 3.26 Å [cuboctahedron]", "Zr": "4 Sc at 3.15 Å and 6 Zr (2 at 3.15, 2 at 3.18 and 2 at 3.20 Å)"}, "lowest_mixture_of_other_formulas": [{"formula": "ScMg2Zr", "space_group": "P4mm", "share_of_atoms": 0.77, "formation_energy_eV_per_atom": -0.057, "structure_is_from": "Alexandria"}, {"formula": "Sc2MgZr", "space_group": "P4/mmm", "share_of_atoms": 0.174, "formation_energy_eV_per_atom": -0.032, "structure_is_from": "OQMD"}, {"formula": "ScZr8", "space_group": "P6/mmm", "share_of_atoms": 0.056, "formation_energy_eV_per_atom": -0.02, "structure_is_by_analogy": true}], "energy_above_that_mixture_meV_per_atom": 94}, "structure": {"cell": {"a": 3.201, "b": 32.366, "c": 3.178}, "sites": [["Sc", "4i", 0, 0.14, 0], ["Mg", "2a", 0, 0, 0], ["Mg", "4j", 0, 0.4329, 0.5], ["Zr", "4j", 0, 0.292, 0.5]], "relaxed_in": "r²SCAN", "before_relaxation": {"source": "a calculated one from the Alexandria database", "space_group": "Cmmm", "cell": {"a": 3.181, "b": 32.618, "c": 3.171}, "sites": [["Sc", "4i", 0, 0.1407, 0], ["Mg", "2a", 0, 0, 0], ["Mg", "4j", 0, 0.432, 0.5], ["Zr", "4j", 0, 0.292, 0.5]]}}, "notes_on_the_results": {"notes": ["No lower state came from starting with parallel or opposed spins."]}, "run_times": {"relaxation_and_ground_state": ["The learned potential PET-MAD, first guess at the structure, which DFT may not use (7 atoms): 10 s on 4 vCPUs (Intel Xeon).", "r²SCAN single point, 14 runs (7 atoms): from 6 s (216 k-points, light settings) to 17 s (100 k-points, spin-polarised) on 4 vCPUs (AMD EPYC), summing to 2.5 min.", "r²SCAN single point, 6 runs (14 atoms, spin-polarised, light settings): from 5 s (108 k-points) to 21 s (154 k-points) on 16 vCPUs, summing to 87 s.", "r²SCAN relaxation (7 atoms, 480 k-points, 7 steps): 12 s on 16 vCPUs (Intel Xeon).", "r²SCAN single point with band energies (7 atoms, 280 k-points, bands at 270 k-points): 5 s on 16 vCPUs (AMD EPYC).", "Together these used 38 vCPU-minutes."]}}